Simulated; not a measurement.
{"formula": "C14H15NO6", "space_group": "P-1", "property": "band gap", "method": {"name": "HSE06, without phonons or spin–orbit coupling, but for the values that name the coupling", "program": "dft", "known_error": ""}, "notes": ["Coordinates of k are in the reciprocal axes of the conventional cell."], "structure": {"cell": {"a": 7.588, "b": 8.179, "c": 12.318, "alpha": 78.74, "beta": 73.14, "gamma": 66.13}, "sites": [["C", "2i", 0.0518, 0.1839, 0.291], ["C", "2i", 0.0718, 0.7041, 0.9295], ["C", "2i", 0.0709, 0.8137, 0.1015], ["C", "2i", 0.1328, 0.1377, 0.8629], ["C", "2i", 0.1127, 0.6447, 0.7315], ["C", "2i", 0.1336, 0.2468, 0.0314], ["C", "2i", 0.1688, 0.7374, 0.999], ["C", "2i", 0.1755, 0.6064, 0.8281], ["C", "2i", 0.215, 0.5968, 0.3427], ["C", "2i", 0.2345, 0.1677, 0.9297], ["C", "2i", 0.2207, 0.5184, 0.6416], ["C", "2i", 0.2686, 0.4812, 0.4479], ["C", "2i", 0.2927, 0.9794, 0.4705], ["C", "2i", 0.3545, 0.0543, 0.3498], ["H", "2i", 0.0544, 0.6553, 0.3527], ["H", "2i", 0.1524, 0.84, 0.1504], ["H", "2i", 0.2102, 0.0761, 0.7837], ["H", "2i", 0.1752, 0.9304, 0.4789], ["H", "2i", 0.2141, 0.278, 0.0789], ["H", "2i", 0.2152, 0.3708, 0.4682], ["H", "2i", 0.2412, 0.08, 0.5309], ["H", "2i", 0.2804, 0.5153, 0.2706], ["H", "2i", 0.2699, 0.7059, 0.3245], ["H", "2i", 0.3084, 0.488, 0.8328], ["H", "2i", 0.3935, 0.1331, 0.902], ["H", "2i", 0.4008, 0.9548, 0.2896], ["H", "2i", 0.4202, 0.8663, 0.4918], ["H", "2i", 0.4283, 0.426, 0.4411], ["H", "2i", 0.4727, 0.1035, 0.3389], ["O", "2i", 0.0545, 0.0372, 0.2838], ["O", "2i", 0.1735, 0.5933, 0.5423], ["O", "2i", 0.1932, 0.2126, 0.3187], ["O", "2i", 0.34, 0.3674, 0.6554], ["O", "2i", 0.4553, 0.7001, 0.8581], ["O", "2i", 0.471, 0.6839, 0.0328], ["N", "2i", 0.3793, 0.7036, 0.9607]], "relaxed_in": "r²SCAN+rVV10", "starting_structure": "a measured one from the Crystallography Open Database"}, "values": {"band_gap_eV": 3.43, "gap_type": "direct", "valence_top_at": "zone-boundary point k = (0, 0.5, 0)", "conduction_bottom_at": "zone-boundary point k = (0, 0.5, 0)", "least_direct_gap_eV": 3.43, "band_gap_with_spin_orbit_eV": 3.43}, "ground_state": {"method": "r²SCAN+rVV10", "program": "dft", "energy_above_hull_meV_per_atom": 307, "band_gap_eV": 2.58, "magnetic_order": "none"}, "notes_on_the_results": {"notes": ["The valence bands are as high at the zone-boundary point k = (0.5, 0.5, 0.5), to within 0.01 eV.", "The conduction bands are as low at the zone-boundary point k = (0, 0.5, 0.5), to within 0.01 eV.", "Spin–orbit coupling doesn't change the gap in r²SCAN on this structure, and so is taken not to change HSE06's.", "The remaining notes are on the crystal's structure and ground state.", "Its volume ends 8% smaller than in the measured structure from which it began. The calculation leaves out thermal and zero-point expansion."]}, "run_times": {"this_property": ["HSE06 single point with band energies (72 atoms, 18 k-points, bands at 8 k-points): 42 s on 32 vCPUs (Intel Xeon).", "r²SCAN single point, 2 runs (72 atoms): 6 s (18 k-points) and 37 s (75 k-points) on 16 vCPUs.", "r²SCAN single point with band energies, 2 runs (72 atoms, 18 k-points): 40 s (bands at 60 k-points) and 52 s (bands at 96 k-points) on 16 vCPUs (Intel Xeon).", "r²SCAN+SOC single point with band energies (72 atoms, 18 k-points, with a search for the band edges over many further k-points): 59 s on 16 vCPUs (Intel Xeon).", "Together these used 74 vCPU-minutes.", "Of these, the runs added for a study of the band edges with spin–orbit coupling (methods run: r²SCAN, r²SCAN+SOC) used 52 vCPU-minutes.", "A calculation may also rest on runs that weren't added for it."]}}